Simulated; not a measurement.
{"step": "Si3H8* → SiH3SiHSiH3* + H*", "covered_by": "Cl*, 14 in the cell, or 8.8 a nm²", "face": "MnP-type RhSi(011)", "about": "Part of a network of reactions for the thermal atomic layer deposition of RhSi on itself. The slab was cut from the crystal at rev-vdW-DF2's lattice (a = 5.570, b = 3.107, c = 6.393 Å), and is 7.0 Å thick, with its lowest 50% of atoms held and Si outermost. In rev-vdW-DF2 it had the lowest surface energy of 38 endings of 9 low-index faces that aren't polar, each in its smallest cell, at chemical potentials midway between those of the film's equilibria with its two neighbouring solids. In rev-vdW-DF2's tests of this slab with Cl, CO and an adatom, a finer k-mesh than the energies' moved an energy of adsorption by up to 0.02 eV (1.2%), and more held layers by 0.05 eV (3.8%), where the percentages are of those energies' mean size. The film is taken to be this form of the crystal, though it may grow in another, or be amorphous.", "method": "Plane-wave PAW DFT in our DFT code. rev-vdW-DF2 made the structures and vibrations, from starts that learned potentials proposed, and r²SCAN+rVV10, optB88-vdW and RPBE are single points on those structures. optB88-vdW is close kin to rev-vdW-DF2, so their agreement shows little. RPBE has no dispersion, so it binds large fragments too weakly, to the slab and to each other. A star marks what is adsorbed. Energies are electronic, with no zero-point energy unless they say so. PET-MAD ran with D3 dispersion. The slab is Rh48Si48, with its lowest 48 atoms held, in a cell of 1.58 nm² by 27.5 Å, with a dipole correction. Its k-mesh is 2×2 shifted for structures and 2×2 shifted for energies, which are extrapolated from a Gaussian smearing of 0.2 eV. Each energy had a search for lower electronic states. rev-vdW-DF2's also tested for a magnet, and the other methods have spin only where it found one. In a bond or a structure the slab's atoms are marked (s) and the layer's (l), and z is from the slab's highest atom under the layer alone. Atoms count as bonded within 1.22 times the sum of their covalent radii plus 0.1 Å, and hollows of different stacking aren't told apart. Wavenumbers are with the slab held still, so by the reduced mass the stretch of a bond to one of its atoms is too low, by up to about half where that atom is much the lighter. The layer is held still too, so the stretch of a heavy atom's bond to one of its light atoms can be several times too low. The layer's copies are spectators, and whatever the equation names is added to them. Every structure has that same count, which stay whole on the slab but are arranged anew, and its energy is taken against the layer alone, as its own search arranged it, which needn't be the lowest way. What is added can squeeze the spectators into the rest of a small cell, which can cost more than on a wide face at this coverage. Only a metal atom that is added, bare or in a complex, may bond to spectators, and not if one of its ligands is their like. Any other bond to one counts as another species, and so as another step. Whether such a layer would form, or last at a process's temperature, isn't tested here. Each reactant and product is at its lowest found, in a cell of its own with the whole layer. But Si3H8* was sought by landing the free molecule, so a lower form may lie behind a barrier. A path may pass through such a form, and the values still count from the given one.", "the_layer_alone_in_rev-vdW-DF2": {"copies_by_their_bonds": {"Cl to 1 Si": 8, "Cl to 2 Rh": 6}}, "search": "The learned potential PET-MAD began 18 scans and 40 guesses with the bonds half made, tried tops in 64 further arrangements of the spectators, and refined the lowest. A further search put DFT's top on the clean face among the spectators. Another search began from a low pose of Si3H8* that DFT had relaxed, and DFT also tried pulling that apart. DFT tried only the lowest few paths, and a lower one may exist. Moves between sites, of the spectators too, are taken to be faster than the step.", "known_errors": ["Against 15 barriers of small molecules on Ru, Rh, Ir and NiAl, derived from measurements (three are those of functionals that match molecular beams, one of them RPBE), the mean absolute error was 0.41 eV (46% of the mean size) in rev-vdW-DF2, 0.50 (55%) in r²SCAN+rVV10, 0.35 (39%) in optB88-vdW and 0.16 (18%) in RPBE. On average rev-vdW-DF2 put the 7 from the gas 0.56 eV (77%) too low, the 5 splittings on the surface 0.29 eV (31%) too low and the 3 recombinations 0.28 eV (22%) too high. In rev-vdW-DF2, 29 differences between them of over 0.2 eV (0.87 on average) were 58% off, and 86% had the right sign. So rev-vdW-DF2 missed our pass mark (0.2 eV and 25%, with differences under 50% off and 85% right in sign). RPBE met it. Trends between faces are barely tested. No measured case had a halogen, a precursor or a large ligand, or was on Mo or a silicide.", "That check is of clean faces. Among spectators only two values were checked, water's binding among O on Ru and CO's barrier to burning among O on Rh (with 0.44 of a layer, against the measured 0.5), and the mean absolute error was 0.18 eV (20% of the mean size) in rev-vdW-DF2, 0.33 (37%) in r²SCAN+rVV10, 0.18 (21%) in optB88-vdW and 0.27 (30%) in RPBE. These are too few for a pass.", "A lower arrangement may exist. A fragment that is no step's reactant has seldom had such a start.", "Of 161 random states and tops on covered faces, a search twice as long from another seed found one lower by over 0.1 eV for 29 (18%), by 1.12 eV at most, and only a higher one for 25. It found one for 1 of the 2 that had none.", "In 14 random cases with no spin in the narrower cells, VASP's r²SCAN+rVV10 gave the saddles' heights over their two ends within 0.008 eV of this program's on average (1.0% of their mean size), and 0.04 eV at worst."], "outcome": "The top is a saddle that was converged on DFT's forces, with a negative curvature along its mode. DFT relaxations from its two sides gave the structures before and after it. Those could stop at 0.05 eV/Å, so either may be a shelf and no true minimum.", "top_above_the_reactants_eV": {"covered": {"r²SCAN+rVV10": 0.66, "optB88-vdW": 0.58, "RPBE": 1.13}, "clean": {"r²SCAN+rVV10": 0.99, "optB88-vdW": 0.59, "RPBE": 0.51}}, "top_above_the_free_molecule_eV": {"covered": {"r²SCAN+rVV10": -0.17, "optB88-vdW": 0.02, "RPBE": 2.09, "signs": "differ, but only by RPBE's"}, "clean": {"r²SCAN+rVV10": -0.36, "optB88-vdW": -0.29, "RPBE": 0.69}}, "top_above_the_products_eV": {"covered": {"r²SCAN+rVV10": 2.23, "optB88-vdW": 1.71, "RPBE": 1.92}, "clean": {"r²SCAN+rVV10": 2.25, "optB88-vdW": 1.77, "RPBE": 1.69}}, "reaction_energy_eV": {"covered": {"rev-vdW-DF2": -1.44, "r²SCAN+rVV10": -1.57, "optB88-vdW": -1.13, "RPBE": -0.79, "range": "0.78 eV, 63% of their mean size (0.44 eV without RPBE)", "signs": "agree"}}, "rise_of_the_top_from_the_clean_face_eV": {"r²SCAN+rVV10": 0.19, "optB88-vdW": 0.31, "RPBE": 1.41, "signs": "agree"}, "entrance": "PET-MAD pressed the molecule through the layer onto the slab and lifted it off in several ways, and DFT relaxed only the highest point of the lowest one or two, with the height of its centre held and springs that keep its bonds from stretching far, which can raise it. A point whose layer then moved by over 0.8 Å is passed over, so the easiest way in may be lower. It lay 1.9 Å from the slab, and at -0.16 eV against the free molecule in rev-vdW-DF2. So no clear barrier over the gas was seen, but the potential may hide one further in. The layer moved by up to 0.3 Å in that relaxation, so a point further in may lie higher.", "rates": {"about": "By transition-state theory, at kT/h over the highest in free energy of the top and the two sides, with no tunnelling, diffusion or count of equivalent paths. Where two fragments meet, a constant is per site, and is to be multiplied by both coverages. The adsorbate's atoms vibrate harmonically on a rigid slab, with imaginary modes and those under 50 cm⁻¹ raised to that, which understates the entropy of what is loosely bound. They leave out the layer's own vibrations and the entropy of its arrangements.", "°C": [200, 300, 400], "forward": {"rev-vdW-DF2_zero_point_change_to_the_top_eV": -0.05, "rev-vdW-DF2_prefactor_over_the_top_at_300_°C_per_s": "1.5e+12", "log10_rate_constant_per_s": {"rev-vdW-DF2": [6.7, 7.7, 8.4], "r²SCAN+rVV10": [5.7, 6.8, 7.7], "optB88-vdW": [6.5, 7.5, 8.2], "RPBE": [0.7, 2.7, 4.1], "range": [6.0, 5.0, 4.3], "range_without_RPBE": [1.0, 0.9, 0.7]}}, "backward": {"rev-vdW-DF2_zero_point_change_to_the_top_eV": 0.0, "rev-vdW-DF2_prefactor_over_the_top_at_300_°C_per_s": "1.5e+13", "log10_rate_constant_per_s": {"rev-vdW-DF2": [-8.2, -4.4, -1.8], "r²SCAN+rVV10": [-10.6, -6.4, -3.5], "optB88-vdW": [-5.1, -1.9, 0.4], "RPBE": [-7.3, -3.7, -1.1], "range": [5.5, 4.5, 3.9], "range_without_RPBE": [5.5, 4.5, 3.9]}}, "from_the_gas": {"about": "Of an ideal gas that is trapped at every collision, and then either leaves or takes this step, on 15 sites a nm². It assumes a free way to where the path begins, which may be a ready hole in the layer, so the real chance may be orders of magnitude lower.", "collisions_per_site_and_s_at_10_Pa": [8400.0, 7600.0, 7000.0], "log10_chance_per_collision_if_the_way_in_is_free": {"rev-vdW-DF2": [-5.2, -5.3, -5.4], "r²SCAN+rVV10": [-4.7, -4.9, -5.1], "optB88-vdW": [-6.8, -6.6, -6.5], "RPBE": [-28.8, -24.9, -22.0], "range": [24.1, 20.0, 16.9], "range_without_RPBE": [2.1, 1.7, 1.4]}}}, "in_rev-vdW-DF2": {"apart": {"Si3H8*": "Si to 2 Rh; H to 1 Rh (×2)", "H*": "H to 1 Rh", "SiH3SiHSiH3*": "Si to 2 Rh and 1 Si (×2); H to 1 Rh (×3)"}, "along_the_path": {"before": {"eV_against_the_top_on_the_structures_mesh": -0.02, "parting_Si5–H7_Å": 1.69, "bonded": "Si to 1 Si; H to 1 Si; Si to 2 Rh; H to 1 Rh (×2)"}, "top": {"eV_against_the_top_on_the_structures_mesh": 0.0, "parting_Si5–H7_Å": 1.93, "bonded": "Si to 1 Si; H to 1 Si; Si to 2 Rh; H to 1 Rh (×2)"}, "after": {"eV_against_the_top_on_the_structures_mesh": -0.04, "parting_Si5–H7_Å": 2.31, "bonded": "Si to 1 Si; H to 1 Si; Si to 2 Rh; H to 1 Rh; H to 2 Rh"}}, "at_the_top": {"bonds_to_the_slab_Å": {"Si1–Si(s)": [2.85], "H2–Si(s)": [1.73], "Si5–Rh(s)": [2.47, 2.69], "H6–Rh(s)": [1.84], "H7–Rh(s)": [1.65]}, "own_bonds_Å": {"Si1–H2": 1.58, "Si1–H3": 1.49, "Si1–H4": 1.49, "Si1–Si5": 2.37, "Si5–H6": 1.59, "Si5–Si8": 2.37, "Si8–H9": 1.5, "Si8–H10": 1.49, "Si8–H11": 1.48}, "bader_charge_e": 0.3, "bader_charges_e": {"Si1": 1.78, "Si5": 0.82, "Si8": 2.11}, "work_function_eV": {"the_layer_alone": 6.07, "with_it": 5.54}, "wavenumbers_cm-1": "310i 90 95 122 152 161 210 239 258 355 394 436 463 506 526 536 563 577 767 840 881 902 923 1106 1135 1592 1633 1738 2103 2150 2172 2199 2205", "to_the_nearest_spectators_Å": ["H6–Cl(l) 2.60", "H2–Cl(l) 3.04", "Si1–Cl(l) 3.15"], "structure_Å": "Si1 0.00 0.00 2.49; H2 0.25 -1.07 1.35; H3 -1.04 -0.60 3.37; H4 1.36 -0.07 3.09; Si5 -0.41 2.06 1.39; H6 -1.96 2.14 1.05; H7 0.92 3.00 0.36; Si8 -0.14 3.17 3.47; H9 0.66 2.15 4.24; H10 -1.51 3.16 4.05; H11 0.53 4.49 3.60; Si(s) 0.42 -0.53 -0.28; Rh(s) 0.66 1.87 -0.82; Rh(s) -1.97 2.85 -0.65; Cl(l) -4.33 2.35 2.10; Cl(l) 1.93 -3.59 1.04; Cl(l) -2.71 -0.68 1.04"}}, "notes": ["In RPBE the reactant lies above the free molecule at this structure, so barriers and rates from that state mean little there."], "doubts": ["Some of these results are doubtful; see the notes after them."], "notes_on_the_results": {"doubts": ["In rev-vdW-DF2 3 of 5 starts of Si3H8* on the clean face didn't stay as they were. The lowest of those became SiH3SiHSiH3* + H*, 0.37 eV below the given state, which may be short-lived.", "On PET-MAD 14 of 48 starts of Si3H8* on the clean face broke up, so it may split as it lands. Its state is only the lowest that stayed whole.", "In rev-vdW-DF2 1 of 3 starts of SiH3SiHSiH3* didn't stay as they were. The lowest of those became SiH3SiHSiH2* + H*, 2.71 eV above the given state, which may be short-lived.", "In rev-vdW-DF2 the minimum just after the top is shallow, and lies about 1.97 eV above the products' own states. The way on from there wasn't followed, so the barrier may be too low."]}, "run_times": ["a search for a fragment's layers with the learned potential PET-MAD (116 atoms): 2,883 s on 16 vCPUs (AMD EPYC).", "anneals by molecular dynamics, and relaxations with a learned potential, and not DFT (110 atoms): 41 s on one shared H100.", "relaxations with a learned potential, and not DFT (110 atoms): 1 s on one shared H100.", "rev-vdW-DF2 relaxation of a slab in our DFT code, 5 runs (110 atoms): 100 to 318 s each on 16 vCPUs (AMD EPYC, Intel Xeon).", "rev-vdW-DF2 single point on a slab in our DFT code, with a search for lower electronic states, 4 runs (110 to 121 atoms): 65 to 501 s each on 16 vCPUs (AMD EPYC, Intel Xeon).", "a search for a fragment's poses with the learned potential PET-MAD (107 atoms): 366 s on 16 vCPUs (AMD EPYC).", "a search for a step's saddles with the learned potential PET-MAD, 4 runs (107 to 121 atoms): 774 to 2,289 s each on 16 vCPUs (AMD EPYC, Intel Xeon).", "a search for a fragment's poses among spectators with the learned potential PET-MAD (121 atoms): 1,008 s on 16 vCPUs (Intel Xeon).", "rev-vdW-DF2 search for a saddle and its ends in our DFT code, with the learned potential PET-MAD choosing the steps, 3 runs (121 atoms): 446 to 10,605 s each on 16 vCPUs (AMD EPYC, Intel Xeon).", "r²SCAN+rVV10 single point on a slab in our DFT code, with a search for lower electronic states, 2 runs (110 to 121 atoms): 309 to 426 s each on 16 vCPUs (Intel Xeon).", "optB88-vdW single point on a slab in our DFT code, with a search for lower electronic states, 2 runs (110 to 121 atoms): 49 to 67 s each on 16 vCPUs (Intel Xeon).", "RPBE single point on a slab in our DFT code, with a search for lower electronic states, 2 runs (110 to 121 atoms): 29 to 51 s each on 16 vCPUs (AMD EPYC, Intel Xeon).", "rev-vdW-DF2 force constants of an adsorbate by finite differences in our DFT code, 2 runs (121 atoms): 666 to 807 s each on 16 vCPUs (AMD EPYC)."]}